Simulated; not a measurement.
{"series": "Ions by the loss of X from Ga(CO)X3, in the gas", "what_changes": "the ligand X", "about": "These values are gathered from the members' own records, and the series may have further members that aren't given here. A pair of members is compared in the methods that have both. The methods disagree on it if two put it in opposite orders, each by more than any stated margin, and it's otherwise too close to tell if one is within that margin. Signs are counted likewise. A percentage is null where the mean size is within the margin. Agreement between methods doesn't show that they're right.", "quantities": [{"quantity": "the threshold at 0 K of dissociative attachment, with the electron on what is lost, in eV", "methods_and_checks": ["A threshold is the least energy that an electron has to bring for the parts at rest, with no barrier or resonance calculated, and a negative one means that the step gives out energy. Single points in PySCF, in a triple-zeta basis with diffuse functions (quadruple zeta for CCSD(T)), on ωB97X-D3(BJ) structures, with a shared spin–orbit shift and, unless the value is vertical, zero-point energy. A member may never have been made. Each ion has the lowest form that any start reached. Other isomers weren't searched for, and may lie lower. Thresholds of attachment aren't checked against measurements."], "members": [{"member": "e⁻ + GaH3(CO) → GaH2(CO) + H⁻ (X = H)", "ωB97M-V": 2.5, "PBE0-D3(BJ)": 2.35, "r²SCAN-D4": 2.22, "B2GP-PLYP-D3(BJ)": 2.65, "CCSD(T)": 2.58}, {"member": "e⁻ + GaMe3(CO) → GaMe2(CO) + CH3⁻ (X = Me)", "ωB97M-V": 3.01, "PBE0-D3(BJ)": 2.78, "r²SCAN-D4": 2.62, "B2GP-PLYP-D3(BJ)": 3.0, "CCSD(T)": 3.04}, {"member": "e⁻ + GaF3(CO) → GaF2(CO) + F⁻ (X = F)", "ωB97M-V": 2.02, "PBE0-D3(BJ)": 2.03, "r²SCAN-D4": 2.07, "B2GP-PLYP-D3(BJ)": 2.1, "CCSD(T)": 2.21}, {"member": "e⁻ + GaCl3(CO) → GaCl2(CO) + Cl⁻ (X = Cl)", "ωB97M-V": 0.66, "PBE0-D3(BJ)": 0.69, "r²SCAN-D4": 0.67, "B2GP-PLYP-D3(BJ)": 0.75, "CCSD(T)": 0.8}, {"member": "e⁻ + GaBr3(CO) → GaBr2(CO) + Br⁻ (X = Br)", "ωB97M-V": 0.28, "PBE0-D3(BJ)": 0.31, "r²SCAN-D4": 0.29, "B2GP-PLYP-D3(BJ)": 0.39, "CCSD(T)": 0.38}], "agreement": {"margin": 0.05, "all methods": {"on_each_member's_sign": {"agree": 5, "disagree": 0}, "on_each_pair's_order": {"agree": 10, "disagree": 0}}, "PBE0-D3(BJ) against ωB97M-V": {"on_each_member's_sign": {"agree": 5, "disagree": 0}, "on_each_pair's_order": {"agree": 10, "disagree": 0}, "mean_difference": -0.062, "mean_absolute_difference_as_percent_of_the_mean_size": 5.3, "mean_absolute_difference_in_changes_between_members_as_percent_of_their_mean_size": 9.6}, "r²SCAN-D4 against ωB97M-V": {"on_each_member's_sign": {"agree": 5, "disagree": 0}, "on_each_pair's_order": {"agree": 10, "disagree": 0}, "mean_difference": -0.12, "mean_absolute_difference_as_percent_of_the_mean_size": 8.7, "mean_absolute_difference_in_changes_between_members_as_percent_of_their_mean_size": 16.0}, "B2GP-PLYP-D3(BJ) against ωB97M-V": {"on_each_member's_sign": {"agree": 5, "disagree": 0}, "on_each_pair's_order": {"agree": 10, "disagree": 0}, "mean_difference": 0.084, "mean_absolute_difference_as_percent_of_the_mean_size": 5.2, "mean_absolute_difference_in_changes_between_members_as_percent_of_their_mean_size": 4.8}, "CCSD(T) against ωB97M-V": {"on_each_member's_sign": {"agree": 5, "disagree": 0}, "on_each_pair's_order": {"agree": 10, "disagree": 0}, "mean_difference": 0.108, "mean_absolute_difference_as_percent_of_the_mean_size": 6.4, "mean_absolute_difference_in_changes_between_members_as_percent_of_their_mean_size": 5.2}}}, {"quantity": "the threshold at 0 K of dissociative ionisation, in eV", "methods_and_checks": ["A threshold is the least energy that an electron has to bring for the parts at rest, with no barrier or resonance calculated, and a negative one means that the step gives out energy. Single points in PySCF, in a triple-zeta basis with diffuse functions (quadruple zeta for CCSD(T)), on ωB97X-D3(BJ) structures, with a shared spin–orbit shift and, unless the value is vertical, zero-point energy. A member may never have been made. Each ion has the lowest form that any start reached. Other isomers weren't searched for, and may lie lower. The check that follows covers only the members that are marked as within it. On 16 measured thresholds of dissociative ionisation (of halomethanes, three hydrides and three carbonyls), ωB97M-V is off by a mean of 0.25 eV (2.1%), which passes the limit of 3% that was set beforehand, as do its trends."], "members": [{"member": "e⁻ + GaH3(CO) → GaH2(CO)⁺ + H + 2 e⁻ (X = H)", "ωB97M-V": 9.94, "PBE0-D3(BJ)": 9.89, "r²SCAN-D4": 10.04, "B2GP-PLYP-D3(BJ)": 9.84, "CCSD(T)": 9.98}, {"member": "e⁻ + GaMe3(CO) → GaMe2(CO)⁺ + CH3 + 2 e⁻ (X = Me)", "ωB97M-V": 8.87, "PBE0-D3(BJ)": 8.78, "r²SCAN-D4": 8.72, "B2GP-PLYP-D3(BJ)": 8.79, "CCSD(T)": 8.96}, {"member": "e⁻ + GaF3(CO) → GaF2(CO)⁺ + F + 2 e⁻ (X = F)", "ωB97M-V": 13.52, "PBE0-D3(BJ)": 13.39, "r²SCAN-D4": 13.54, "B2GP-PLYP-D3(BJ)": 13.52, "CCSD(T)": 13.62}, {"member": "e⁻ + GaCl3(CO) → GaCl2(CO)⁺ + Cl + 2 e⁻ (X = Cl)", "ωB97M-V": 11.74, "PBE0-D3(BJ)": 11.7, "r²SCAN-D4": 11.78, "B2GP-PLYP-D3(BJ)": 11.69, "CCSD(T)": 11.74}, {"member": "e⁻ + GaBr3(CO) → GaBr2(CO)⁺ + Br + 2 e⁻ (X = Br)", "ωB97M-V": 10.83, "PBE0-D3(BJ)": 10.89, "r²SCAN-D4": 10.96, "B2GP-PLYP-D3(BJ)": 10.87, "CCSD(T)": 10.88}], "agreement": {"margin": 0.05, "all methods": {"on_each_member's_sign": {"agree": 5, "disagree": 0}, "on_each_pair's_order": {"agree": 10, "disagree": 0}}, "PBE0-D3(BJ) against ωB97M-V": {"on_each_member's_sign": {"agree": 5, "disagree": 0}, "on_each_pair's_order": {"agree": 10, "disagree": 0}, "mean_difference": -0.05, "mean_absolute_difference_as_percent_of_the_mean_size": 0.7, "mean_absolute_difference_in_changes_between_members_as_percent_of_their_mean_size": 3.9}, "r²SCAN-D4 against ωB97M-V": {"on_each_member's_sign": {"agree": 5, "disagree": 0}, "on_each_pair's_order": {"agree": 10, "disagree": 0}, "mean_difference": 0.028, "mean_absolute_difference_as_percent_of_the_mean_size": 0.8, "mean_absolute_difference_in_changes_between_members_as_percent_of_their_mean_size": 5.8}, "B2GP-PLYP-D3(BJ) against ωB97M-V": {"on_each_member's_sign": {"agree": 5, "disagree": 0}, "on_each_pair's_order": {"agree": 10, "disagree": 0}, "mean_difference": -0.038, "mean_absolute_difference_as_percent_of_the_mean_size": 0.5, "mean_absolute_difference_in_changes_between_members_as_percent_of_their_mean_size": 3.2}, "CCSD(T) against ωB97M-V": {"on_each_member's_sign": {"agree": 5, "disagree": 0}, "on_each_pair's_order": {"agree": 10, "disagree": 0}, "mean_difference": 0.056, "mean_absolute_difference_as_percent_of_the_mean_size": 0.5, "mean_absolute_difference_in_changes_between_members_as_percent_of_their_mean_size": 2.3}}}, {"quantity": "the threshold at 0 K of dissociative attachment, with the electron on what remains, in eV", "methods_and_checks": ["A threshold is the least energy that an electron has to bring for the parts at rest, with no barrier or resonance calculated, and a negative one means that the step gives out energy. Single points in PySCF, in a triple-zeta basis with diffuse functions (quadruple zeta for CCSD(T)), on ωB97X-D3(BJ) structures, with a shared spin–orbit shift and, unless the value is vertical, zero-point energy. A member may never have been made. Each ion has the lowest form that any start reached. Other isomers weren't searched for, and may lie lower. Thresholds of attachment aren't checked against measurements."], "members": [{"member": "e⁻ + GaH3(CO) → GaH2(CO)⁻ + H (X = H)", "ωB97M-V": 2.12, "PBE0-D3(BJ)": 1.79, "r²SCAN-D4": 1.69, "B2GP-PLYP-D3(BJ)": 2.03, "CCSD(T)": 2.05}, {"member": "e⁻ + GaMe3(CO) → GaMe2(CO)⁻ + CH3 (X = Me)", "note": "In the reference determinant of CCSD(T), GaMe2(CO)⁻ is a mixture of spins (⟨S²⟩ is 0.32, against 0.00 for a pure singlet), which makes CCSD(T) less sure.", "ωB97M-V": 2.29, "PBE0-D3(BJ)": 1.94, "r²SCAN-D4": 1.61, "B2GP-PLYP-D3(BJ)": 2.12, "CCSD(T)": 2.19}, {"member": "e⁻ + GaF3(CO) → GaF2(CO)⁻ (as loosely held pieces) + F (X = F)", "note": "GaF2(CO)⁻ has 1 stretched or broken Ga–C bond (3.76 Å). Without the long bond, its pieces are GaF2 (Hirshfeld charge -0.92) and CO (Hirshfeld charge -0.08). So this value isn't comparable with an intact ion's.", "ωB97M-V": 2.45, "PBE0-D3(BJ)": 2.52, "r²SCAN-D4": 2.64, "B2GP-PLYP-D3(BJ)": 2.68, "CCSD(T)": 2.69}, {"member": "e⁻ + GaCl3(CO) → GaCl2(CO)⁻ (as loosely held pieces) + Cl (X = Cl)", "note": "GaCl2(CO)⁻ has 1 stretched or broken Ga–C bond (3.48 Å). Without the long bond, its pieces are GaCl2 (Hirshfeld charge -0.94) and CO (Hirshfeld charge -0.06). So this value isn't comparable with an intact ion's.", "ωB97M-V": 1.17, "PBE0-D3(BJ)": 1.3, "r²SCAN-D4": 1.37, "B2GP-PLYP-D3(BJ)": 1.3, "CCSD(T)": 1.26}, {"member": "e⁻ + GaBr3(CO) → GaBr2(CO)⁻ (as loosely held pieces) + Br (X = Br)", "note": "GaBr2(CO)⁻ has 1 stretched or broken Ga–C bond (3.26 Å). Without the long bond, its pieces are GaBr2 (Hirshfeld charge -0.95) and CO (Hirshfeld charge -0.05). So this value isn't comparable with an intact ion's.", "ωB97M-V": 0.37, "PBE0-D3(BJ)": 0.6, "r²SCAN-D4": 0.68, "B2GP-PLYP-D3(BJ)": 0.6, "CCSD(T)": 0.51}], "agreement": {"margin": 0.05, "all methods": {"on_each_member's_sign": {"agree": 5, "disagree": 0}, "on_each_pair's_order": {"agree": 9, "disagree": 1}}, "PBE0-D3(BJ) against ωB97M-V": {"on_each_member's_sign": {"agree": 5, "disagree": 0}, "on_each_pair's_order": {"agree": 10, "disagree": 0}, "mean_difference": -0.05, "mean_absolute_difference_as_percent_of_the_mean_size": 13.2, "mean_absolute_difference_in_changes_between_members_as_percent_of_their_mean_size": 30.7}, "r²SCAN-D4 against ωB97M-V": {"on_each_member's_sign": {"agree": 5, "disagree": 0}, "on_each_pair's_order": {"agree": 9, "disagree": 1}, "mean_difference": -0.082, "mean_absolute_difference_as_percent_of_the_mean_size": 21.5, "mean_absolute_difference_in_changes_between_members_as_percent_of_their_mean_size": 49.4}, "B2GP-PLYP-D3(BJ) against ωB97M-V": {"on_each_member's_sign": {"agree": 5, "disagree": 0}, "on_each_pair's_order": {"agree": 10, "disagree": 0}, "mean_difference": 0.066, "mean_absolute_difference_as_percent_of_the_mean_size": 10.1, "mean_absolute_difference_in_changes_between_members_as_percent_of_their_mean_size": 21.2}, "CCSD(T) against ωB97M-V": {"on_each_member's_sign": {"agree": 5, "disagree": 0}, "on_each_pair's_order": {"agree": 10, "disagree": 0}, "mean_difference": 0.06, "mean_absolute_difference_as_percent_of_the_mean_size": 7.6, "mean_absolute_difference_in_changes_between_members_as_percent_of_their_mean_size": 16.9}}}]}